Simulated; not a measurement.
{"formula": "C6H20I4N2O2Pb", "space_group": "P2_1/c", "property": "band gap under pressure", "method": {"name": "r²SCAN+rVV10, from cells of slightly less and more volume with the shape and atoms relaxed, at 0 K", "program": "dft", "known_error": "In our tests of r²SCAN on nine mostly stiff crystals without moments, the gap's dE/d ln V was on average 1.0 eV from the measured one and its dE/dP 7 meV per GPa, though a soft crystal's error per GPa can be many times that."}, "notes": ["Its molecules, chains or layers are only weakly bound to one another, so the modulus, and any slope per GPa, is rough.", "The slopes leave out spin–orbit coupling, which can change them.", "The remaining notes are on the crystal's structure and ground state.", "The gap in r²SCAN+rVV10 is typically 20 to 30% too narrow, by our tests.", "With spin–orbit coupling a gap in r²SCAN+rVV10 is usually too narrow, so it needn't be nearer the real one than the gap without."], "caution": "The crystal's structure or ground state is in some doubt; see the notes after the results.", "values": {"gap_slope_with_pressure_meV_per_GPa": -115, "gap_slope_with_log_volume_eV": 1.91, "least_direct_gap_slope_with_log_volume_eV": 1.86, "hydrostatic_bulk_modulus_GPa": 16.6}, "structure": {"cell": {"a": 10.587, "b": 9.159, "c": 9.081, "beta": 94.34}, "sites": [["N", "4e", 0.2559, 0.0645, 0.6044], ["H", "4e", 0.2009, -0.0063, 0.6597], ["H", "4e", 0.1953, 0.5099, 0.8918], ["H", "4e", 0.2096, 0.1627, 0.5924], ["H", "4e", 0.2918, 0.7216, 0.0221], ["H", "4e", 0.3406, 0.0843, 0.6672], ["H", "4e", 0.3203, 0.7059, 0.7533], ["H", "4e", 0.3405, 0.0862, 0.4055], ["H", "4e", 0.436, 0.6268, 0.0608], ["H", "4e", 0.4404, 0.6936, 0.3553], ["H", "4e", 0.46, 0.5564, 0.6939], ["Pb", "2a", 0, 0, 0], ["C", "4e", 0.2848, 0.0038, 0.4581], ["C", "4e", 0.3549, 0.6396, 0.9796], ["C", "4e", 0.4, 0.6976, 0.8365], ["O", "4e", 0.4959, 0.6064, 0.7819], ["I", "4e", 0.0274, 0.7157, 0.2183], ["I", "4e", 0.2952, 0.0649, 0.0134]], "relaxed_in": "r²SCAN+rVV10", "starting_structure": "a measured one from the Crystallography Open Database"}, "ground_state": {"method": "r²SCAN+rVV10", "program": "dft", "energy_above_hull_meV_per_atom": 76, "band_gap_eV": 2.25, "band_gap_with_spin_orbit_eV": 1.38, "magnetic_order": "none"}, "notes_on_the_results": {"notes": ["With 2% less and more volume (steps of 0.02 in ln V), and the shape and atoms relaxed, the pressure changes by +0.35 and −0.31 GPa, which is a bulk modulus of 16.6 GPa. Each 1% of volume changes a by 0.39%, b by 0.19% and c by 0.40%, and the angles too.", "The r²SCAN+rVV10 gap changes by −39 meV when squeezed and by +37 meV when stretched, so dE/d ln V is 1.91 eV and dE/dP is −114.7 meV per GPa.", "The least direct gap changes by −38 meV when squeezed and by +36 meV when stretched, so its dE/d ln V is 1.86 eV and its dE/dP is −111.7 meV per GPa.", "The remaining notes are on the crystal's structure and ground state.", "The ground state's band edges weren't searched for again with spin–orbit coupling, so its gap with that may be too wide."]}, "run_times": {"this_property": ["r²SCAN+rVV10 relaxation in a fixed cell, 9 runs (70 atoms, 54 k-points): from 30 s (1 step) to 3.8 min (10 steps) on 16 vCPUs, summing to 11 min.", "r²SCAN+rVV10 single point with band energies, 3 runs (70 atoms, 12 k-points, bands at 35 k-points): 17 to 22 s each on 16 vCPUs (AMD EPYC), summing to 58 s.", "Together these used 3.3 vCPU-hours."]}}